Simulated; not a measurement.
{"formula": "CuAuAl2O4", "space_group": "P-6m2", "property": "Raman spectrum", "method": {"name": "harmonic modes at Γ, from force constants, Born charges and Raman tensors by perturbation theory in r²SCAN, with Placzek's formula for a powder's areas at 532 nm and 300 K, off resonance", "program": "The DFT code, with our own scripts for the modes, their symmetries and their areas", "known_error": "In our tests on 40 insulators, half of 110 measured Raman lines were met within 1.4%, and nine in ten within 7%; the line of largest area was the one that is measured strongest in 8 of 10 crystals (whose spectra we took from memory), and no efficiency was set against a measured one."}, "notes": ["Strongest means of largest area. Widths aren't calculated, and a narrow line may stand taller.", "Only a few kinds of bond are examined in naming a mode's motion, so it may also stretch others.", "Copper's filled 3d levels lie too high in r²SCAN, which often makes the gap far too narrow, so the electrons' response may be several times too large.", "Stability away from Γ wasn't calculated.", "The values leave out spin–orbit coupling.", "The remaining notes are on the crystal's structure and ground state.", "r²SCAN binds monovalent Cu in oxides too weakly against divalent Cu and the metal, by about 0.1 eV for each Cu atom in our test against measurement. So it makes Cu₂O unstable against CuO and Cu, though the real one is stable.", "r²SCAN puts Cu's and Ag's filled d levels too high, so such a compound's gap is typically 0.8 to 1.5 eV too narrow, and can close."], "caution": "Some of these results are doubtful; see the notes after them.", "values": {"lines_allowed_by_symmetry": 10, "strongest_line_cm-1": 738, "strongest_line_percent_of_area": 65, "strongest_line_efficiency_1e-9_per_cm_per_sr": 490, "total_efficiency_1e-9_per_cm_per_sr": 750, "lines": [{"frequency_cm-1": 72, "symmetry": "E″", "area_percent_of_strongest": 7, "kinetic_energy_and_motion": "O 52%, Al 48%"}, {"frequency_cm-1": 78, "symmetry": "E′", "area_percent_of_strongest": 1, "kinetic_energy_and_motion": "Au 45%, Cu 38%"}, {"frequency_cm-1": 146, "symmetry": "E′", "area_percent_of_strongest": "<1", "kinetic_energy_and_motion": "Cu 44%, Al 29%, O 23%"}, {"frequency_cm-1": 318, "symmetry": "A1′", "area_percent_of_strongest": 16, "kinetic_energy_and_motion": "Al 59%, O 41%"}, {"frequency_cm-1": 420, "symmetry": "E″", "area_percent_of_strongest": "<1", "kinetic_energy_and_motion": "O 99%; stretches Al–O"}, {"frequency_cm-1": 435, "symmetry": "E′", "area_percent_of_strongest": 5, "kinetic_energy_and_motion": "O 99%; stretches Al–O"}, {"frequency_cm-1": 488, "symmetry": "E″", "area_percent_of_strongest": "<1", "kinetic_energy_and_motion": "Al 52%, O 48%; stretches Al–O"}, {"frequency_cm-1": 497, "symmetry": "E′", "area_percent_of_strongest": "<1", "kinetic_energy_and_motion": "O 52%, Al 48%; stretches Al–O"}, {"frequency_cm-1": 738, "symmetry": "A1′", "area_percent_of_strongest": 100, "kinetic_energy_and_motion": "O 96%"}, {"frequency_cm-1": 830, "symmetry": "A1′", "area_percent_of_strongest": 24, "kinetic_energy_and_motion": "O 62%, Al 38%; stretches Al–O"}], "optical_modes_by_where_symmetry_allows_them": {"Raman": "3A1′ + 3E″", "infrared": "4A2″", "Raman and infrared": "4E′"}, "mean_electronic_permittivity": 6.51}, "structure": {"cell": {"a": 2.875, "c": 11.766}, "sites": [["Cu", "1a", 0, 0, 0], ["Au", "1d", "1/3", "2/3", 0.5], ["Al", "2i", "2/3", "1/3", 0.2394], ["O", "2g", 0, 0, 0.158], ["O", "2h", "1/3", "2/3", 0.3198]], "relaxed_in": "r²SCAN", "starting_structure": "a calculated one from the Open Quantum Materials Database"}, "ground_state": {"method": "r²SCAN", "program": "dft", "energy_above_hull_meV_per_atom": 77, "magnetic_order": "none"}, "notes_on_the_results": {"notes": ["In the vibration at 738 cm⁻¹, with the largest move of an atom taken as 0.1 Å, the first-order changes of length include +0.07 Å for Cu–O (1.86 Å long), −0.06 to −0.03 Å for Al–O (1.91 to 1.92 Å long) and +0.10 Å for Au–O (2.12 Å long).", "For the three strongest lines, the sites with at least 15% of the kinetic energy are: O2 (63%) and O1 (33%) in the A1′ line at 738 cm⁻¹; O1 (49%) and Al (38%) in the A1′ line at 830 cm⁻¹; Al (59%), O2 (24%) and O1 (18%) in the A1′ line at 318 cm⁻¹. An element's sites are numbered in the structure's order.", "With a least direct gap of only 2.38 eV in r²SCAN, the Raman strengths are rough, and in our test a gap of 1.2 eV gave ZnO the wrong strongest line. They grow fast as a gap narrows, so any error in the gap shows in them, and a laser of 2.33 eV that is near the real gap, or above it, gives other strengths, by resonance.", "Polar modes are given at their transverse frequencies, with only the Raman area that is scattered within about 15 cm⁻¹ of those. Their longitudinal and oblique waves scatter at other frequencies, up to 851 cm⁻¹, and are left out of the lines, the total and the shares."]}, "run_times": {"this_property": ["r²SCAN DFPT Γ-point phonons, permittivity and Born charges with their ground state (8 atoms, 300 k-points, further k-points of its own for the field's response): 49 s on 16 vCPUs (Intel Xeon).", "r²SCAN DFPT Raman tensors and χ⁽²⁾ with their ground state (8 atoms, 128 k-points, 676-point k-mesh for the density and further k-points of its own for the field's response): 74 s on 16 vCPUs (AMD EPYC).", "Together these used 33 vCPU-minutes."]}}